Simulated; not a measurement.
{"formula": "Mn2Pd4Pt3", "space_group": "C2/m", "property": "relaxed structure and formation energy", "method": {"name": "r²SCAN", "program": "dft", "known_error": "On magnetic metals in our tests, it missed measured formation enthalpies by 0.08 eV per atom and volumes by 2% on average. Its competing phases and elements may have used any of our builds. Put on one zero, their energies agreed within 0.13 meV per atom in nine of ten, but about one magnetic run in fifty ended in another state."}, "notes": ["A learned potential took the relaxation's first steps, and DFT finished it. No distortion of lower symmetry was looked for, except any that an order of spins or orbitals brings, so the crystal may be unstable against one.", "The values with spin–orbit coupling rest on a further run, with no atom moved and the spins started along c. All the others leave it out.", "The hull is built from a list of measured and predicted phases of these elements, in the same method. Most of those were relaxed by a learned potential and then loosely by DFT, which in a few left the potential's cell as it was.", "In our tests the cohesive energies of 22 transition metals missed by 0.4 eV per atom on average, and a compound carries its elements' errors in proportion.", "The states at the Fermi level are averaged over about 0.1 eV.", "A label such as Pd1 counts that element's sites, in the structure's order.", "The formation energy is relative to antiferromagnetic δ-Mn (lower in r²SCAN than its usual form), fcc Pd (ferromagnetic in r²SCAN, unlike the real metal; the moments lower that metal by about 10 meV per Pd atom) and fcc Pt.", "Our list of phases has no other structure of this formula, so none was compared.", "r²SCAN can give a metal moments that are too large, or that the real one lacks, and can choose the wrong order."], "values": {"formation_energy_eV_per_atom": -0.364, "energy_above_hull_meV_per_atom": 34, "cohesive_energy_eV_per_atom": 4.8, "band_gap_eV": 0.0, "states_at_fermi_level_per_eV_per_atom": 0.9, "unenhanced_sommerfeld_coefficient_mJ_per_K2_per_mol_of_atoms": 2.12, "density_g_per_cm3": 13.82, "volume_Å3_per_atom": 14.96, "magnetic_order": "antiferromagnetic", "kind_of_order_is_decided_in_this_method": true, "net_moment_μB_per_formula_unit": 0.0, "formation_energy_with_spin_orbit_eV_per_atom": -0.357, "band_gap_with_spin_orbit_eV": 0.0, "states_at_fermi_level_with_spin_orbit_per_eV_per_atom": 0.84, "dimensions_of_bonding": 3, "is_polar": false, "nearest_neighbours_Å": {"Mn–Pt": 2.72, "Mn–Pd": 2.73, "Pd–Pt": 2.75}, "neighbours": {"Mn": "5 Pt (1 at 2.72, 2 at 2.77 and 2 at 2.79 Å) and 7 Pd (2 at 2.73, 1 at 2.75 and 4 at 2.78 Å) [cuboctahedron]", "Pd1": "3 Mn (1 at 2.73 and 2 at 2.78 Å), 6 Pt at 2.75 to 2.79 Å and 3 Pd (1 at 2.76 and 2 at 2.77 Å) [cuboctahedron]", "Pd2": "4 Mn (1 at 2.73, 1 at 2.75 and 2 at 2.78 Å), 4 Pd (2 at 2.75 and 2 at 2.77 Å) and 4 Pt (1 at 2.75, 2 at 2.76 and 1 at 2.80 Å) [cuboctahedron]", "Pt1": "8 Pd (4 at 2.75 and 4 at 2.76 Å) and 4 Mn at 2.77 Å [cuboctahedron]", "Pt2": "3 Mn (1 at 2.72 and 2 at 2.79 Å), 3 Pt (2 at 2.73 and 1 at 2.79 Å) and 6 Pd at 2.77 to 2.80 Å [cuboctahedron]"}, "shortest_distances_of_other_pairs_Å": {"Mn–Mn": 3.89}, "lowest_mixture_of_other_formulas": [{"formula": "MnPdPt2", "space_group": "P4/mmm", "share_of_atoms": 0.667, "formation_energy_eV_per_atom": -0.466, "structure_is_from": "Alexandria"}, {"formula": "MnPd5", "space_group": "Cmmm", "share_of_atoms": 0.333, "formation_energy_eV_per_atom": -0.261, "structure_is_by_analogy": true}], "energy_above_that_mixture_meV_per_atom": 34}, "structure": {"cell": {"a": 8.696, "b": 3.944, "c": 8.253, "beta": 107.93}, "sites": [["Mn", "4i", 0.335, 0, 0.7783], ["Pd", "4i", 0.0045, 0, 0.6685], ["Pd", "4i", 0.3328, 0, 0.1084], ["Pt", "2a", 0, 0, 0], ["Pt", "4i", 0.3317, 0, 0.4472]], "relaxed_in": "r²SCAN", "before_relaxation": {"source": "a calculated one from the Alexandria database", "space_group": "C2/m", "cell": {"a": 8.737, "b": 3.99, "c": 8.297, "beta": 108.13}, "sites": [["Mn", "4i", 0.3346, 0, 0.7781], ["Pd", "4i", 0.0036, 0, 0.6686], ["Pd", "4i", 0.3335, 0, 0.1084], ["Pt", "2a", 0, 0, 0], ["Pt", "4i", 0.3325, 0, 0.4476]]}}, "run_times": {"relaxation_and_ground_state": ["The learned potential PET-OMat, first guess at the structure, which DFT may not use (9 atoms): 8 s on 4 vCPUs (AMD EPYC).", "r²SCAN single point, 3 runs (9 atoms, spin-polarised): from 14 s (72 k-points) to 36 s (240 k-points, light settings) on 4 vCPUs (AMD EPYC), summing to 75 s.", "r²SCAN single point, 15 runs (spin-polarised): from 10 s (9 atoms, 288 k-points, light settings) to 36 s (18 atoms, 144 k-points, light settings) on 16 vCPUs, summing to 5.1 min.", "r²SCAN relaxation, 2 runs (9 atoms, 288 k-points, spin-polarised, 5 steps): 19 to 26 s each on 16 vCPUs (AMD EPYC).", "r²SCAN single point with band energies (9 atoms, 675 k-points, bands at 432 k-points, spin-polarised): 64 s on 16 vCPUs (AMD EPYC).", "r²SCAN single point with density of states (9 atoms, 144 k-points, 1,152-point k-mesh for the density of states, spin-polarised): 34 s on 16 vCPUs (AMD EPYC).", "r²SCAN+SOC single point with density of states (9 atoms, 144 k-points, 1,152-point k-mesh for the density of states): 1.7 min on 16 vCPUs (AMD EPYC).", "Together these used 2.5 vCPU-hours."]}}